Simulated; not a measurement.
{"formula": "Nb5Ge1.5Ga1.5", "space_group": "I4/mcm", "property": "random alloy", "of": {"alloy": "Nb5(Ge1-xGax)3", "x": 0.5}, "method": {"name": "r²SCAN on a special quasirandom cell of 64 atoms, at 0 K and without the entropy of mixing", "program": "The DFT code, and icet 4.0 for the arrangement", "known_error": "We have no test on such alloys, and in our tests on eight alloys of two metals, the mixing energy missed the measured or fitted one by 17 meV per atom on average, and by 48 in Cu–Au."}, "notes": ["Neither end member was found to have moments, and the cell was calculated without spin.", "The distances are means over each shared site's 10 nearest atoms.", "Ge is spread evenly over 2 kinds of site, though real atoms may prefer one."], "values": {"mixing_energy_meV_per_atom": -7.1, "interaction_parameter_eV_per_shared_site": -0.076, "formation_energy_eV_per_atom": -0.484, "density_g_per_cm3": 8.41, "volume_Å3_per_atom": 16.73, "volume_above_vegards_law_percent": 0.0, "mean_nearest_neighbour_distances_Å": {"Nb–Ge": 2.78, "Nb–Ga": 2.79, "Ge–Ge": 2.61, "Ge–Ga": 2.54, "Ga–Ga": 2.5}}, "structure": {"cell": {"a": 10.25, "c": 5.096}, "sites": [["Nb", "4b", 0, 0.5, 0.25], ["Nb", "16k", 0.0757, 0.2215, 0], [{"Ge": 0.5, "Ga": 0.5}, "4a", 0, 0, 0.25], [{"Ge": 0.5, "Ga": 0.5}, "8h", 0.1653, 0.6653, 0]], "relaxed_in": "r²SCAN", "starting_structure": "one between the relaxed Nb5Ge3 and Nb5Ga3, both begun in the structure of Nb5Ge3, which is a calculated one from the Materials Project"}, "ground_state": {"method": "r²SCAN", "program": "dft", "energy_above_hull_meV_per_atom": 15}, "notes_on_the_results": {"notes": ["Among measured and predicted phases the hull is of Nb5Ga2Ge (I4/mcm) and Nb5GaGe2 (I4/mcm), and lies 22 meV per atom below the end members in this structure, from which the mixing energy is taken.", "The mixing energy takes the end members on the cell's own k-points, and would be −6.8 meV per atom with them on their usual meshes. In our tests on small cells of metals, the k-points left errors of up to 4 meV per atom in the mixing energy.", "The structure is the supercell's average, in Nb5Ge3's symmetry, and the atoms lie up to 0.03 Å from its sites. A learned potential took the relaxation's first steps, and DFT finished it.", "The formation energy is relative to bcc Nb, diamond Ge and α-Ga."]}, "run_times": {"this_property": ["r²SCAN single point, 5 runs (16 atoms): from 18 s (45 k-points, spin-polarised) to 44 s (160 k-points, spin-polarised, light settings) on 4 vCPUs (AMD EPYC), summing to 2.3 min.", "r²SCAN relaxation (16 atoms, 160 k-points, 5 steps): 7 s on 16 vCPUs (AMD EPYC).", "r²SCAN single point with band energies (16 atoms, 160 k-points, bands at 129 k-points): 16 s on 16 vCPUs (AMD EPYC).", "The learned potential PET-MAD, first guess at the structure, which DFT may not use (16 atoms): 10 s on 4 vCPUs (Intel Xeon).", "r²SCAN single point, 6 runs (16 atoms): from 14 s (160 k-points, light settings) to 31 s (160 k-points, spin-polarised, light settings) on 4 vCPUs (Intel Xeon), summing to 2.5 min.", "r²SCAN single point, 8 runs: from 12 s (16 atoms, 160 k-points, spin-polarised, light settings) to 7.8 min (64 atoms, 100 k-points) on 16 vCPUs (Intel Xeon), summing to 12 min.", "r²SCAN relaxation, 2 runs: 15 s (16 atoms, 160 k-points, 6 steps) and 5.1 min (64 atoms, 48 k-points, 5 steps) on 16 vCPUs (Intel Xeon).", "r²SCAN single point with band energies (16 atoms, 160 k-points, bands at 129 k-points): 30 s on 16 vCPUs (Intel Xeon).", "The learned potential PET-MAD, relaxations of the shaken end members, with the choice of their supercell (64 atoms): 35 s on 4 vCPUs (Intel Xeon).", "icet and the learned potential PET-MAD, search for a special quasirandom structure, and its relaxation to start DFT from (64 atoms): 45 s on 4 vCPUs (Intel Xeon).", "Together these used 5.3 vCPU-hours.", "Its runs, timed or not, include those on its pure end members."]}}